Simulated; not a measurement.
{"formula": "MnCu5Sn2", "space_group": "P4/mmm", "property": "orbital make-up of the electronic states", "method": {"name": "r²SCAN, with Löwdin's projections of the states", "program": "our DFT code", "known_error": "In our tests on 61 crystals, our DFT code and VASP agreed within 0.05 eV on a centre and 1 point on a share nine times in ten, but another choice of orbitals often changes a share by 10 to 60% of itself, and typically moves a centre by 0.1 eV, or by 0.3 for an early metal's d and 0.7 for a metal's p."}, "notes": ["Our DFT code projects the states on free atoms' orbitals, made orthogonal by Löwdin's method, and our own script averages over energy, so counts and shares are approximate.", "A shell's centre is the mean energy of the middle 80% of its filled states, over all its element's atoms, and its marks are the means around their 10% and 90% points. Its count includes its share of the bonds, so a formally empty shell has one too.", "Energies are from the Fermi level, and states are counted down to −12 eV, or −17 for Sn 5s and Sn 5p. A shell may have gaps between its marks, so its centre is a mean and needn't be a level. Weight in a distant band can pull a mark far out, and the centre too.", "Densities of states are of both spins, and are converged to about 5%, except beside narrow peaks and in dips. Those at the Fermi level are averaged over about 0.1 eV, so beside a steep edge they take in its tail.", "The rest of the states lies in shells that aren't named, such as most elements' outer s, or in no orbital, as between the atoms. Most metals' empty p shells aren't projected on, so their neighbours' counts and shares take in part of that weight.", "These states are calculated without spin–orbit coupling, which would split Sn 5p.", "The remaining notes are on the crystal's structure and ground state.", "r²SCAN puts grey tin, the reference for Sn, about 0.1 eV per atom too far below white tin, the metal (against the real difference in Mehl et al., arXiv:2010.07168). So a metal's formation energy can be about 0.1 eV too high for each Sn atom, as our fit to measured intermetallics also finds, with a wide scatter. That changes its energy above the hull only where elemental Sn is a competing phase.", "r²SCAN can give a metal moments that are too large, or that the real one lacks, and can choose the wrong order."], "caution": "The crystal's structure or ground state is in some doubt; see the notes after the results.", "structure": {"cell": {"a": 4.03, "c": 7.129}, "sites": [["Mn", "1a", 0, 0, 0], ["Cu", "1d", 0.5, 0.5, 0.5], ["Cu", "4i", 0, 0.5, 0.2563], ["Sn", "1b", 0, 0, 0.5], ["Sn", "1c", 0.5, 0.5, 0]], "relaxed_in": "r²SCAN", "starting_structure": "a calculated one from the Open Quantum Materials Database"}, "values": {"filled_shells": {"Mn 3d": {"electrons_per_atom": 5.7, "centre_eV": -3.23, "lower_mark_eV": -4.9, "upper_mark_eV": -1.2}, "Cu 3d": {"electrons_per_atom": 9.8, "centre_eV": -3.52, "lower_mark_eV": -4.7, "upper_mark_eV": -2.4}, "Sn 5s": {"electrons_per_atom": 1.5, "centre_eV": -8.5, "lower_mark_eV": -10.6, "upper_mark_eV": -2.3}, "Sn 5p": {"electrons_per_atom": 3.5, "centre_eV": -4.12, "lower_mark_eV": -6.9, "upper_mark_eV": -0.9}}, "states_at_the_fermi_level_per_eV_per_atom": 0.27, "mean_states_per_eV_per_atom_in_ranges_from_the_fermi_level": {"−1.5 to 0 eV": 0.35, "−0.3 to 0 eV": 0.29, "0 to 0.3 eV": 0.28, "0 to 1.5 eV": 0.37}, "shares_at_the_fermi_level_percent": {"Sn 5p": 27, "Mn 3d": 23, "Cu 3d": 16, "Sn 5s": 5, "the rest": 29}, "states_at_the_fermi_level_per_eV_per_atom_of_its_element": {"Mn 3d": 0.49, "Cu 3d": 0.069, "Sn 5s": 0.059, "Sn 5p": 0.3}}, "ground_state": {"method": "r²SCAN", "program": "our DFT code", "energy_above_hull_meV_per_atom": 82, "magnetic_order": "ferromagnetic"}, "notes_on_the_results": {"notes": ["Within 1.5 eV of the Fermi level the density of states, per eV and atom and averaged over about 0.1 eV, is highest (0.47) at the upper end of that range. Within 1.5 eV of the Fermi level it is lowest (0.27) at the Fermi level.", "The remaining notes are on the crystal's structure and ground state.", "The crystal's relaxation moved far from the starting structure."]}, "run_times": {"this_property": ["Our DFT code, r²SCAN single point with density of states (8 atoms, 405 k-points, 2,304-point k-mesh for the density of states, spin-polarised): 24 s on 16 vCPUs (Intel Xeon)."]}}